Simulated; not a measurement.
{"formula": "C8H9CuN5O3S", "space_group": "P-1", "property": "orbital make-up of the electronic states", "method": {"name": "r²SCAN+rVV10, with Löwdin's projections of the states", "program": "our DFT code", "known_error": "In our tests on 61 crystals, our DFT code and VASP agreed within 0.05 eV on a centre and 1 point on a share nine times in ten, but another choice of orbitals often changes a share by 10 to 60% of itself, and typically moves a centre by 0.1 eV, or by 0.3 for an early metal's d and 0.7 for a metal's p."}, "notes": ["Our DFT code projects the states on free atoms' orbitals, made orthogonal by Löwdin's method, and our own script averages over energy, so counts and shares are approximate.", "A shell's centre is the mean energy of the middle 80% of its filled states, over all its element's atoms, and its marks are the means around their 10% and 90% points. Its count includes its share of the bonds, so a formally empty shell has one too.", "What a shell has below the lowest energy that is counted, as in the 2s bands of N, O and F, is left out, so its count can be short.", "Energies are from the valence-band top, and states are counted down to −12 eV. A shell may have gaps between its marks, so its centre is a mean and needn't be a level. Weight in a distant band can pull a mark far out, and the centre too.", "The shares of the highest filled and the lowest empty state are means over any states that are degenerate with them. Those within 0.3 eV can differ, since a flatter band nearby can outweigh that state.", "The rest of the states lies in shells that aren't named, such as most elements' outer s, or in no orbital, as between the atoms. Most metals' empty p shells aren't projected on, so their neighbours' counts and shares take in part of that weight.", "The remaining notes are on the crystal's structure and ground state.", "Without a U, the gap in r²SCAN+rVV10 of a compound with moments on an open d shell can be several times too narrow.", "r²SCAN+rVV10 can choose the wrong magnetic order, or give one to a crystal that really has none."], "caution": "The crystal's structure or ground state is in some doubt; see the notes after the results.", "values": {"filled_shells": {"Cu 3d": {"electrons_per_atom": 9.3, "centre_eV": -2.76, "lower_mark_eV": -4.6, "upper_mark_eV": -1.3}, "C 2p": {"electrons_per_atom": 2.6, "centre_eV": -5.66, "lower_mark_eV": -9.0, "upper_mark_eV": -2.3}, "O 2p": {"electrons_per_atom": 4.5, "centre_eV": -4.46, "lower_mark_eV": -9.6, "upper_mark_eV": -1.7}, "N 2p": {"electrons_per_atom": 3.0, "centre_eV": -5.88, "lower_mark_eV": -9.8, "upper_mark_eV": -1.2}, "H 1s": {"electrons_per_atom": 0.6, "centre_eV": -6.32, "lower_mark_eV": -9.7, "upper_mark_eV": -3.8}, "S 3p": {"electrons_per_atom": 4.4, "centre_eV": -2.66, "lower_mark_eV": -6.3, "upper_mark_eV": -0.3}}, "shares_within_0.3_eV_of_the_valence_band_top_percent": {"S 3p": 34, "Cu 3d": 25, "N 2p": 19, "C 2p": 7, "O 2p": 7, "H 1s": 1, "the rest": 7}, "shares_within_0.3_eV_of_the_conduction_band_bottom_percent": {"Cu 3d": 48, "S 3p": 16, "N 2p": 16, "O 2p": 7, "C 2p": 3, "H 1s": 1, "the rest": 9}, "shares_of_the_highest_filled_state_percent": {"S 3p": 47, "Cu 3d": 24, "N 2p": 13, "C 2p": 11, "O 2p": 2, "the rest": 2}, "shares_of_the_lowest_empty_state_percent": {"Cu 3d": 49, "S 3p": 18, "N 2p": 14, "O 2p": 7, "C 2p": 2, "H 1s": 1, "the rest": 9}, "other_spins_edge_below_the_valence_band_top_eV": 0.12, "other_spins_edge_above_the_conduction_band_bottom_eV": 0.28, "top_and_bottom_have_opposite_spins": false}, "structure": {"cell": {"a": 7.417, "b": 8.26, "c": 9.583, "alpha": 74.9, "beta": 88.97, "gamma": 73.07}, "sites": [["Cu", "2i", 0.0151, 0.1577, 0.0734], ["C", "2i", 0.1549, 0.1851, 0.7779], ["C", "2i", 0.1834, 0.513, 0.0966], ["C", "2i", 0.1962, 0.2845, 0.5189], ["C", "2i", 0.2384, 0.6844, 0.7179], ["C", "2i", 0.2542, 0.5159, 0.9554], ["C", "2i", 0.3857, 0.5553, 0.6835], ["C", "2i", 0.3991, 0.3793, 0.9275], ["C", "2i", 0.466, 0.4001, 0.7898], ["O", "2i", 0.1174, 1.0011, 0.2685], ["O", "2i", 0.3611, 0.1028, 0.2452], ["O", "2i", 0.3457, 0.8967, 0.4348], ["N", "2i", 0.0181, 0.3347, 0.7663], ["N", "2i", 0.0566, 0.6548, 0.1076], ["N", "2i", 0.1739, 0.6649, 0.8498], ["N", "2i", 0.2458, 0.1607, 0.6606], ["N", "2i", 0.2788, 0.0006, 0.3173], ["H", "2i", 0.0615, 0.2845, 0.4743], ["H", "2i", 0.1717, 0.8072, 0.6383], ["H", "2i", 0.1819, 0.4176, 0.525], ["H", "2i", 0.2336, 0.399, 0.1884], ["H", "2i", 0.3081, 0.2452, 0.4488], ["H", "2i", 0.3582, 0.052, 0.6724], ["H", "2i", 0.4343, 0.5799, 0.5751], ["H", "2i", 0.4582, 0.2609, 1.0136], ["H", "2i", 0.4184, 0.7027, 0.2339], ["S", "2i", 0.2281, 0.0177, 0.9394]], "relaxed_in": "r²SCAN+rVV10", "starting_structure": "a measured one from the Crystallography Open Database"}, "ground_state": {"method": "r²SCAN+rVV10", "program": "our DFT code", "energy_above_hull_meV_per_atom": 383, "magnetic_order": "ferromagnetic", "kind_of_order_is_decided_in_this_method": false}, "notes_on_the_results": {"notes": ["The remaining notes are on the crystal's structure and ground state.", "Its volume ends 7% smaller than in the measured structure from which it began. The calculation leaves out thermal and zero-point expansion.", "The magnetic order is undecided, since the lowest states are too close to rank with confidence.", "The gap depends on the order: in r²SCAN+rVV10 and on the same k-points, another state, with opposed spins and no net moment, has a gap that is 0.08 eV wider."]}, "run_times": {"this_property": ["Our DFT code, r²SCAN+rVV10 single point with density of states (54 atoms, 48 k-points, 384-point k-mesh for the density of states, spin-polarised): 15 min on 16 vCPUs (AMD EPYC)."]}}